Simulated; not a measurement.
{"formula": "Ru2MnGa", "space_group": "Fm-3m", "property": "relaxed structure and ground state", "method": {"name": "r²SCAN+rVV10", "program": "dft", "in_general": "The crystal is relaxed with density functional theory in a plane-wave PAW code, using r²SCAN+rVV10, with spin. That is r²SCAN, a meta-GGA functional, with the nonlocal rVV10 term for dispersion forces. DFT starts from a learned potential's guess (PET-MAD or PET-OMat) where that lies near the starting structure, and from the starting structure too where the guess goes far. A few collinear magnetic orders are tried wherever a moment survives, and the relaxation keeps the starting symmetry unless such an order lowers it. All this is at 0 K, for perfectly ordered crystals, without zero-point energy, spin–orbit coupling or a Hubbard U.", "caveats": ["In our tests, without rVV10, r²SCAN made most magnetic metals' net moments too large, a few by over half. A weak moment can be several times too large, and even a large one may not be real."]}, "notes": ["In our tests, without rVV10, r²SCAN made most magnetic metals' net moments too large, a few by over half. A weak moment can be several times too large, and even a large one may not be real."], "structure": {"cell": {"a": 5.94}, "sites": [["Ru", "8c", 0.25, 0.25, 0.25], ["Mn", "4a", 0, 0, 0], ["Ga", "4b", 0.5, 0.5, 0.5]], "relaxed_in": "r²SCAN+rVV10", "starting_structure": "a calculated one from the Materials Cloud three-dimensional crystals database, as copied in the data set Massive Atomic Diversity", "before_relaxation": {"space_group": "Fm-3m", "cell": {"a": 5.913}, "sites": [["Ru", "8c", 0.25, 0.25, 0.25], ["Mn", "4a", 0, 0, 0], ["Ga", "4b", 0.5, 0.5, 0.5]]}}, "values": {"volume_Å3_per_atom": 13.1, "density_g_per_cm3": 10.36, "formation_energy_eV_per_atom": -0.348, "cohesive_energy_eV_per_atom": 5.32, "band_gap_eV": 0.0, "magnetic_order": "antiferromagnetic", "net_spin_moment_μB_per_formula_unit": 0.0, "largest_atomic_spin_moment_μB": 2.98}, "notes_on_the_results": {"notes": ["Relaxed Ru₂MnGa: space group Fm-3m, 4 atoms in the primitive cell, 13.10 Å³ per atom, 10.36 g/cm³", "Neighbours: Ru has 4 Ga at 2.57 Å, 4 Mn at 2.57 Å and 6 Ru at 2.97 Å. Mn has 8 Ru at 2.57 Å and 6 Ga at 2.97 Å. Ga has 8 Ru at 2.57 Å and 6 Mn at 2.97 Å.", "Formation energy: −0.348 eV per atom, from hcp Ru (space group P6_3/mmc), antiferromagnetic δ-Mn (space group Im-3m, lower in r²SCAN+rVV10 than its usual form) and α-Ga (space group Cmce).", "Magnetism: antiferromagnetic, with no net moment. Spins are opposed in half of the Mn–Mn pairs at 4.20 Å and in all at 5.94 Å. The spins form alternating (111) layers, 3.4 Å apart. The moments within atomic spheres, whose radii are about 0.4 of each atom's shortest bond and so grow with it, are Ru ±0.06, Mn ±2.98 μB.", "This is the lowest state found from six collinear starts. On the structure relaxed from parallel spins, rougher runs with fewer k-points give the states these energies in meV per Mn, by the share of Mn–Mn pairs that are opposed: this order (half at 4.20 Å and all at 5.94 Å), −48; 2/3 at 4.20 Å and 1/3 at 5.94 Å, −25; 2/3 at 4.20 Å and none at 5.94 Å, −23; parallel, 0. With each relaxed and with the full k-points, this state lies 47 meV per Mn below parallel spins. The list leaves out the state without moments, which lies at +1644.", "Band gap (r²SCAN+rVV10): none, so it is a metal. The density of states at the Fermi level, averaged over about 0.1 eV, is 0.42 per eV per atom."]}, "run_times": {"this_calculation": ["r²SCAN+rVV10 single point, 2 runs (4 atoms, spin-polarised): 14 s (6×6×6 k-mesh) and 22 s (9×9×9 k-mesh, light settings) on 4 vCPUs (Intel Xeon).", "r²SCAN+rVV10 relaxation (4 atoms, 9×9×9 k-mesh, spin-polarised, 5 steps): 15 s on 4 vCPUs (Intel Xeon).", "r²SCAN+rVV10 relaxation, 2 runs (spin-polarised, 4 steps): 5 s (8 atoms, 392 k-points) and 8 s (4 atoms, 16×16×16 k-mesh) on 16 vCPUs (AMD EPYC).", "r²SCAN+rVV10 single point, 6 runs (light settings): from 3 s (4 atoms, 9×9×9 k-mesh) to 38 s (8 atoms, 432 k-points, spin-polarised) on 4 vCPUs, summing to 79 s.", "r²SCAN+rVV10 single point, 2 runs (spin-polarised): 6 s (16 atoms, 216 k-points, light settings) and 9 s (8 atoms, 864 k-points) on 16 vCPUs (AMD EPYC).", "r²SCAN+rVV10 single point with band energies (8 atoms, 864 k-points, bands at 213 k-points, spin-polarised): 15 s on 16 vCPUs (Intel Xeon).", "Together these used 20 vCPU-minutes."]}}